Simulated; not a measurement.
{"formula": "LiLa(CO3)2", "space_group": "C2/c", "property": "infrared spectrum", "method": {"name": "r²SCAN, from the harmonic vibrations at Γ and the Born charges", "program": "dft", "known_error": "In our tests of r²SCAN on 200 measured infrared and Raman lines of 41 crystals, half of the frequencies were within 1.6% and nine in ten within 7%, soft ones worst, but no intensity was compared with a measurement."}, "notes": ["By symmetry, the optical modes are 14Ag + 16Bg, seen in Raman spectra alone; and 13Au + 14Bu, seen in infrared spectra alone.", "Only a few kinds of bond are examined in naming a mode's motion, so it may also stretch others.", "The lines are at their harmonic, transverse frequencies. Stability away from Γ wasn't calculated. Intensities are areas, averaged over directions and for a mole of the formula as it's written. A relative one has the largest as 100, and is null where symmetry forbids the line. Brackets give the direction of the field that is absorbed. Only the main shares of the kinetic energy are given.", "The remaining notes are on the crystal's structure and ground state.", "The gap in r²SCAN is typically 20 to 30% too narrow, by our tests."], "caution": "Some of these results are doubtful; see the notes after them.", "values": {"infrared_active_lines": 27, "strongest_line_cm-1": 1383, "its_intensity_km_per_mol": 2412, "total_intensity_km_per_mol": 8689, "highest_polar_longitudinal_frequency_cm-1": 1636, "lines": [{"frequency_cm-1": 105, "symmetry": "Bg", "relative_intensity": null, "raman_active": true, "kinetic_energy": "La 81%, O 17%"}, {"frequency_cm-1": 117, "symmetry": "Bg", "relative_intensity": null, "raman_active": true, "kinetic_energy": "O 58%, La 35%"}, {"frequency_cm-1": 118, "symmetry": "Ag", "relative_intensity": null, "raman_active": true, "kinetic_energy": "La 95%"}, {"frequency_cm-1": 131, "symmetry": "Au (∥ b)", "relative_intensity": 2, "raman_active": false, "kinetic_energy": "O 91%", "motion": "turns CO₃ groups"}, {"frequency_cm-1": 138, "symmetry": "Bg", "relative_intensity": null, "raman_active": true, "kinetic_energy": "La 65%, O 33%"}, {"frequency_cm-1": 139, "symmetry": "Ag", "relative_intensity": null, "raman_active": true, "kinetic_energy": "O 92%", "motion": "turns CO₃ groups"}, {"frequency_cm-1": 146, "symmetry": "Bu (⊥ b)", "relative_intensity": 5, "raman_active": false, "kinetic_energy": "O 66%, La 23%"}, {"frequency_cm-1": 159, "symmetry": "Bu (⊥ b)", "relative_intensity": 9, "raman_active": false, "kinetic_energy": "O 47%, La 41%", "motion": "stretches La–O"}, {"frequency_cm-1": 167, "symmetry": "Au (∥ b)", "relative_intensity": 1, "raman_active": false, "kinetic_energy": "O 82%", "motion": "turns CO₃ groups"}, {"frequency_cm-1": 175, "symmetry": "Ag", "relative_intensity": null, "raman_active": true, "kinetic_energy": "O 79%", "motion": "shifts CO₃ groups"}, {"frequency_cm-1": 177, "symmetry": "Bg", "relative_intensity": null, "raman_active": true, "kinetic_energy": "O 91%", "motion": "turns CO₃ groups"}, {"frequency_cm-1": 190, "symmetry": "Bu (⊥ b)", "relative_intensity": 8, "raman_active": false, "kinetic_energy": "O 62%, La 27%", "motion": "stretches La–O"}, {"frequency_cm-1": 194, "symmetry": "Au (∥ b)", "relative_intensity": 5, "raman_active": false, "kinetic_energy": "O 71%, La 17%", "motion": "shifts CO₃ groups"}, {"frequency_cm-1": 194, "symmetry": "Ag", "relative_intensity": null, "raman_active": true, "kinetic_energy": "O 87%", "motion": "shifts CO₃ groups"}, {"frequency_cm-1": 197, "symmetry": "Bg", "relative_intensity": null, "raman_active": true, "kinetic_energy": "O 85%", "motion": "stretches La–O"}, {"frequency_cm-1": 207, "symmetry": "Au (∥ b)", "relative_intensity": 3, "raman_active": false, "kinetic_energy": "O 82%", "motion": "turns CO₃ groups"}, {"frequency_cm-1": 211, "symmetry": "Bu (⊥ b)", "relative_intensity": 3, "raman_active": false, "kinetic_energy": "O 86%", "motion": "turns CO₃ groups"}, {"frequency_cm-1": 212, "symmetry": "Bg", "relative_intensity": null, "raman_active": true, "kinetic_energy": "O 73%", "motion": "shifts CO₃ groups"}, {"frequency_cm-1": 223, "symmetry": "Ag", "relative_intensity": null, "raman_active": true, "kinetic_energy": "O 81%, C 15%", "motion": "shifts CO₃ groups"}, {"frequency_cm-1": 231, "symmetry": "Au (∥ b)", "relative_intensity": 6, "raman_active": false, "kinetic_energy": "O 75%, C 19%", "motion": "shifts CO₃ groups"}, {"frequency_cm-1": 231, "symmetry": "Bu (⊥ b)", "relative_intensity": 1, "raman_active": false, "kinetic_energy": "O 95%", "motion": "turns CO₃ groups"}, {"frequency_cm-1": 239, "symmetry": "Bg", "relative_intensity": null, "raman_active": true, "kinetic_energy": "O 79%, C 16%", "motion": "shifts CO₃ groups"}, {"frequency_cm-1": 247, "symmetry": "Bg", "relative_intensity": null, "raman_active": true, "kinetic_energy": "O 77%", "motion": "stretches La–O"}, {"frequency_cm-1": 253, "symmetry": "Bu (⊥ b)", "relative_intensity": 6, "raman_active": false, "kinetic_energy": "O 91%", "motion": "turns CO₃ groups"}, {"frequency_cm-1": 262, "symmetry": "Ag", "relative_intensity": null, "raman_active": true, "kinetic_energy": "O 90%", "motion": "turns CO₃ groups"}, {"frequency_cm-1": 303, "symmetry": "Ag", "relative_intensity": null, "raman_active": true, "kinetic_energy": "O 87%", "motion": "turns CO₃ groups"}, {"frequency_cm-1": 351, "symmetry": "Au (∥ b)", "relative_intensity": 0, "raman_active": false, "kinetic_energy": "O 93%", "motion": "turns CO₃ groups"}, {"frequency_cm-1": 394, "symmetry": "Bu (⊥ b)", "relative_intensity": 11, "raman_active": false, "kinetic_energy": "Li 82%, O 16%"}, {"frequency_cm-1": 406, "symmetry": "Bg", "relative_intensity": null, "raman_active": true, "kinetic_energy": "Li 83%, O 16%"}, {"frequency_cm-1": 435, "symmetry": "Ag", "relative_intensity": null, "raman_active": true, "kinetic_energy": "Li 77%, O 22%"}, {"frequency_cm-1": 436, "symmetry": "Au (∥ b)", "relative_intensity": 8, "raman_active": false, "kinetic_energy": "Li 86%"}, {"frequency_cm-1": 574, "symmetry": "Bu (⊥ b)", "relative_intensity": 10, "raman_active": false, "kinetic_energy": "Li 80%, O 18%"}, {"frequency_cm-1": 578, "symmetry": "Bg", "relative_intensity": null, "raman_active": true, "kinetic_energy": "Li 77%, O 21%"}, {"frequency_cm-1": 680, "symmetry": "Au (∥ b)", "relative_intensity": 0, "raman_active": false, "kinetic_energy": "O 92%", "motion": "bends CO₃ groups"}, {"frequency_cm-1": 683, "symmetry": "Bu (⊥ b)", "relative_intensity": 0, "raman_active": false, "kinetic_energy": "O 89%", "motion": "bends CO₃ groups"}, {"frequency_cm-1": 686, "symmetry": "Bg", "relative_intensity": null, "raman_active": true, "kinetic_energy": "O 89%", "motion": "bends CO₃ groups"}, {"frequency_cm-1": 693, "symmetry": "Ag", "relative_intensity": null, "raman_active": true, "kinetic_energy": "O 91%", "motion": "bends CO₃ groups"}, {"frequency_cm-1": 728, "symmetry": "Bu (⊥ b)", "relative_intensity": 0, "raman_active": false, "kinetic_energy": "O 86%", "motion": "bends CO₃ groups"}, {"frequency_cm-1": 730, "symmetry": "Ag", "relative_intensity": null, "raman_active": true, "kinetic_energy": "O 90%", "motion": "bends CO₃ groups"}, {"frequency_cm-1": 734, "symmetry": "Bg", "relative_intensity": null, "raman_active": true, "kinetic_energy": "O 85%", "motion": "bends CO₃ groups"}, {"frequency_cm-1": 738, "symmetry": "Au (∥ b)", "relative_intensity": 0, "raman_active": false, "kinetic_energy": "O 90%", "motion": "bends CO₃ groups"}, {"frequency_cm-1": 844, "symmetry": "Bu (⊥ b)", "relative_intensity": 7, "raman_active": false, "kinetic_energy": "C 77%, O 22%", "motion": "bends CO₃ groups"}, {"frequency_cm-1": 847, "symmetry": "Ag", "relative_intensity": null, "raman_active": true, "kinetic_energy": "C 78%, O 22%", "motion": "bends CO₃ groups"}, {"frequency_cm-1": 852, "symmetry": "Au (∥ b)", "relative_intensity": 1, "raman_active": false, "kinetic_energy": "C 77%, O 23%", "motion": "bends CO₃ groups"}, {"frequency_cm-1": 860, "symmetry": "Bg", "relative_intensity": null, "raman_active": true, "kinetic_energy": "C 77%, O 23%", "motion": "bends CO₃ groups"}, {"frequency_cm-1": 1104, "symmetry": "Au (∥ b)", "relative_intensity": 0, "raman_active": false, "kinetic_energy": "O 99%", "motion": "stretches C–O symmetrically"}, {"frequency_cm-1": 1107, "symmetry": "Bu (⊥ b)", "relative_intensity": 0, "raman_active": false, "kinetic_energy": "O 98%", "motion": "stretches C–O symmetrically"}, {"frequency_cm-1": 1109, "symmetry": "Bg", "relative_intensity": null, "raman_active": true, "kinetic_energy": "O 99%", "motion": "stretches C–O symmetrically"}, {"frequency_cm-1": 1114, "symmetry": "Ag", "relative_intensity": null, "raman_active": true, "kinetic_energy": "O 100%", "motion": "stretches C–O symmetrically"}, {"frequency_cm-1": 1383, "symmetry": "Bu (⊥ b)", "relative_intensity": 100, "raman_active": false, "kinetic_energy": "C 73%, O 27%", "motion": "stretches C–O antisymmetrically"}, {"frequency_cm-1": 1407, "symmetry": "Au (∥ b)", "relative_intensity": 32, "raman_active": false, "kinetic_energy": "C 73%, O 27%", "motion": "stretches C–O antisymmetrically"}, {"frequency_cm-1": 1420, "symmetry": "Ag", "relative_intensity": null, "raman_active": true, "kinetic_energy": "C 71%, O 28%", "motion": "stretches C–O antisymmetrically"}, {"frequency_cm-1": 1432, "symmetry": "Bg", "relative_intensity": null, "raman_active": true, "kinetic_energy": "C 71%, O 28%", "motion": "stretches C–O antisymmetrically"}, {"frequency_cm-1": 1475, "symmetry": "Ag", "relative_intensity": null, "raman_active": true, "kinetic_energy": "C 74%, O 26%", "motion": "stretches C–O antisymmetrically"}, {"frequency_cm-1": 1491, "symmetry": "Bu (⊥ b)", "relative_intensity": 51, "raman_active": false, "kinetic_energy": "C 74%, O 26%", "motion": "stretches C–O antisymmetrically"}, {"frequency_cm-1": 1516, "symmetry": "Au (∥ b)", "relative_intensity": 90, "raman_active": false, "kinetic_energy": "C 73%, O 27%", "motion": "stretches C–O antisymmetrically"}, {"frequency_cm-1": 1517, "symmetry": "Bg", "relative_intensity": null, "raman_active": true, "kinetic_energy": "C 74%, O 26%", "motion": "stretches C–O antisymmetrically"}]}, "structure": {"cell": {"a": 10.175, "b": 7.874, "c": 6.884, "beta": 124.78}, "sites": [["Li", "4e", 0, 0.2475, 0.25], ["La", "4e", 0, 0.8053, 0.25], ["C", "8f", 0.2321, 0.4425, 0.6273], ["O", "8f", 0.1211, 0.0852, 0.1961], ["O", "8f", 0.1237, 0.3308, 0.5592], ["O", "8f", 0.2029, 0.4147, 0.0211]], "relaxed_in": "r²SCAN", "starting_structure": "a calculated one from the Materials Project"}, "ground_state": {"method": "r²SCAN", "program": "dft", "energy_above_hull_meV_per_atom": 0, "magnetic_order": "none"}, "notes_on_the_results": {"notes": ["The second strongest line, at 1516 cm⁻¹, is 90% as strong as the strongest, so a small error could make them change places.", "The Born charges, as means over directions and each element's atoms, are 1.07 for Li, 4.32 for La, 2.39 for C and −1.70 for O. A line's dipole needn't follow from the mean Born charges, since their principal values run from 0.41 to 3.67 for C and from −3.10 to −0.64 for O."]}, "run_times": {"this_property": ["r²SCAN DFPT Γ-point phonons, permittivity and Born charges with their ground state (20 atoms, 48 k-points, further k-points of its own for the field's response): 35 s on 16 vCPUs (Intel Xeon)."]}}